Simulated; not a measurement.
{"formula": "Ag2GaBS4", "space_group": "I-4", "property": "point defect", "of": {"defect": "Si on B's site"}, "method": {"name": "r²SCAN supercell at one k-point, searched from several starting structures in PBEsol, corrected for its size, and set against HSE06's band edges", "program": "VASP 6.6.1, with our DFT code for the band edges and the permittivity, and pydefect 0.10.1 for the correction", "known_error": "Twenty donors' levels were 0.15 eV from measured ones on average, but the seven deeper than 0.1 eV were 0.4 off and the worst 1.4; formation energies were 0.5 eV off for Schottky and Frenkel pairs, nearly all in halides, and a like calculation of neutral oxygen vacancies was 0.8 eV off."}, "notes": ["Charges from +1 to −3 were calculated, in a supercell of 48 atoms whose images lie 10.1 Å apart. There, at one mean-value k-point, away from Γ, VASP relaxed 20 defect structures with PBEsol, and then, with r²SCAN, the best at each charge that the defect held. A relaxation stops, often at its first step in the second functional, once it is predicted to gain under 4 meV more in the first or 8 meV in the second, and that gain is counted. One that runs out of steps may have up to 50 meV left. The size correction (after Kumagai and Oba) uses a static permittivity of 9.0 to 9.5 by axis.", "Only the nearest neighbours are listed, so longer bonds may be left out.", "The remaining notes are on the crystal's structure and ground state.", "r²SCAN puts Cu's and Ag's filled d levels too high, so such a compound's gap is typically 0.6 to 1.1 eV too narrow, and can close."], "caution": "Some of these results are doubtful; see the notes after them.", "values": {"stable_charges": null, "transition_levels": null, "formation_energy_with_fermi_level_at_valence_band_top_eV": null, "formation_energy_with_fermi_level_in_mid_gap_eV": null}, "structure": {"cell": {"a": 5.611, "c": 9.543}, "sites": [["Ag", "2a", 0, 0, 0], ["Ag", "2c", 0, 0.5, 0.25], ["Ga", "2b", 0, 0, 0.5], ["B", "2d", 0, 0.5, 0.75], ["S", "8g", 0.1853, 0.2802, 0.637]], "relaxed_in": "r²SCAN", "starting_structure": "a calculated one from the Alexandria database"}, "ground_state": {"method": "r²SCAN", "program": "our DFT code", "energy_above_hull_meV_per_atom": 20, "magnetic_order": "none"}, "notes_on_the_results": {"notes": ["The band edges are HSE06's, by our DFT code, 2.8 eV apart. Aligned by the mean electrostatic potential, HSE06's valence-band top lies 0.51 eV below r²SCAN's, and its conduction-band bottom 0.21 eV above r²SCAN's, whose gap is 2.09 eV with the supercell's settings. Unless it is said below, a deep level stays put while those edges move, so its depth changes by that edge's shift.", "The defect's levels aren't settled, since at a charge of −3 the whole cell rearranged. Started from the same rearrangement, the perfect supercell gains nothing that matters in PBEsol, so the rearrangement is the defect's own, and reaches too far for this cell.", "The study goes on without counting those runs of the defect, so none of the numbers below is settled. As the Fermi level rises through the gap, the defect's charge goes from +1 to −1. (+1/−1) lies 2.42 eV above the valence-band top and 0.40 eV below the conduction-band bottom. It takes more than one electron at once (negative U), and there the charge 0 lies 0.15 eV higher with its electron self-trapped (and its self-interaction taken out). A missing state could only deepen the donor level.", "At a charge of +1, it has 4 S at 2.11 Å, where B had 4 S at 1.94 Å. At a charge of −1, it has 3 S at 2.14 to 2.25 Å and 1 Ag at 2.51 Å, where B had 4 S at 1.94 Å (of which 1 S is now 3.50 Å away), and lies 1.3 Å off the site, and one S atom has moved 1.0 Å off its site.", "Formation energy, not settled: 0.88 eV with the Fermi level in mid-gap (−0.53 eV at the valence-band top and 1.49 eV at the conduction-band bottom), under the conditions of growth that favour the defect most, with chemical potentials, counted from the elements at 0 K, of −1.59 eV for Si and −0.54 eV for B, in equilibrium with elemental Ag, solid AgBS₂ (structure by analogy), solid B₂S₃ from our own calculations and solid Ag₈SiS₆ from the Materials Project. Where the energy is below zero, the defect would form until it had moved the Fermi level. These energies put the crystal 20 meV per atom above its competing phases of other formulas, which is within the functional's error, so it is taken as level with them, which narrows the chemical potentials' range or fixes them.", "At a charge of 0 the defect can capture a hole from the valence-band top, which frees 2.57 eV. Its luminescence isn't settled, since its levels aren't, so these numbers are only for information. The atoms then move, by 10.2 amu^½ Å in mass-weighted distance, and give 1.04 eV to phonons, so the emission peaks at 1.53 eV. Of that relaxation, 0.06 eV is the correction for the cell's size, mostly for the ions' polarisation beyond it. The motion and its forces are only those within the cell. By the forces that set off that motion, the phonons' mean energy is 25 meV, and so the Huang–Rhys factor is 42. That makes the band 0.38 eV wide at half its height in the cold, and 0.57 eV at 300 K. The two states' parabolas cross 0.57 eV up, which is the classical barrier to capture without light. Any error in HSE06's gap passes into these energies. This capture is at the level (+1/0), 2.57 eV above the valence-band top and 0.25 eV below the conduction-band bottom. That isn't among the levels above, since the state at a charge of 0 misses being stable by 0.15 eV where it comes nearest. In that state the electron traps itself. 27% of its orbital is on one Ga, with 13% on one Ag and 30% in all on three S nearby. The Ga's 4 bonds to S, of 2.27 to 2.31 Å, lengthen by between 0.06 and 0.38 Å. The Ga moves 0.65 Å relative to those neighbours. Of the atoms that hold it, one Ag and one Ga close from 3.54 to 2.68 Å.", "At a charge of −1 and −3 at least one starting structure didn't settle, or rearranged the whole cell, and is left out.", "These further numbers aren't settled. Another state at a charge of −3 isn't counted, since the whole cell rearranged. If it is counted, then by r²SCAN's own states, at +1, 0, −1, −2 and −3, without the trapped one, (−1/−3) lies 0.13 eV below the conduction-band bottom."]}, "run_times": {"this_property": ["Our DFT code, r²SCAN single point (8 atoms, 4×4×4 k-mesh): 8 s on 4 vCPUs (AMD EPYC).", "Our DFT code, HSE06 single point with band energies (8 atoms, 4×4×4 k-mesh, bands at 1 k-point): 25 s on 16 vCPUs (AMD EPYC).", "Our DFT code, r²SCAN single point with band energies (8 atoms, 5×5×5 k-mesh, bands at 4 k-points): 7 s on 4 vCPUs (AMD EPYC).", "Our DFT code, r²SCAN DFPT Γ-point phonons, permittivity and Born charges with their ground state (8 atoms, 5×5×5 k-mesh, further k-points of its own for the field's response): 21 s on 16 vCPUs (AMD EPYC).", "pydefect, finite-size charge corrections, 26 runs: 2 to 3 s each on 4 vCPUs, summing to 54 s.", "Its runs, timed or not, include those on the perfect crystal, and any on an element, but not those behind its hull of competing phases."]}}